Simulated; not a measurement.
{"title": "Co-reactant's ligand exchange, on α-cristobalite SiO₂(101) with 4.9 single silanols per nm²: first CoCp₂ binds at O–H and loses Cp as CpH; and in this step H₂O₂ replaces the grafted group's Cp with OOH, releasing CpH", "sort": "co-reactant's ligand exchange", "process": "Steps of this sort occur in a co-reactant's half-cycle of atomic layer deposition. These molecules and this surface are one of many combinations that were calculated for comparison, and need not be a working process.", "equation": "O–Co(C₅H₅)* + H₂O₂ → O–Co(OOH)* + CpH", "notation": "A star marks what is bound to the surface. The atoms before a grafted atom count the surface's hydrogens that its ligands have taken, and it may be bonded to more. Cp is cyclopentadienyl.", "surface": "α-cristobalite SiO₂(101) with 4.9 single silanols per nm², carrying the product of O–H* + CoCp₂ → O–Co(C₅H₅)* + CpH. As first prepared, its Co atom was bonded to one O and one OH of the face's own", "molecules": ["CoCp₂, bis(cyclopentadienyl)cobalt", "H₂O₂, hydrogen peroxide", "CpH, cyclopentadiene"], "series": [{"series": "on α-cristobalite SiO₂(101) with 4.9 single silanols per nm²: first M(C₅H₅)₂ binds at O–H and loses Cp as CpH; and in this step H₂O₂ replaces the grafted group's Cp with OOH, releasing CpH", "what_changes": "the central atom M", "here": "Co"}, {"series": "on α-cristobalite SiO₂(101) with 4.9 single silanols per nm²: first CoCp₂ binds at O–H and loses Cp as CpH; and in this step HY replaces the grafted group's Cp with Y, releasing CpH", "what_changes": "the molecule HY", "here": "H₂O₂"}], "method": {"slab": "The slab was cut from the bulk crystal, with two sheets of tetrahedra. Its lowest layers are held at the bulk's places, and their cut bonds are capped with H. Its top was annealed with the learned potential PET-MAD-S 1.6, and r²SCAN+rVV10 then chose among several forms. The cell has r²SCAN+rVV10's own lattice constants. For this record DFT relaxed all but the 40 held atoms of the slab's 122 (CoSi₃₂C₅H₂₀O₆₄), in a periodic cell of 12.86 by 12.86 Å at 99° (1.63 nm²) that is 25 Å high.", "dft": "Plane-wave PAW DFT in our DFT code, with a cutoff of 540 eV (around which the plane waves fade out), the Γ point alone, Gaussian smearing of 0.01 eV and a dipole correction. Each gas is one molecule in a box, at the same cutoff. Structures were converged on r²SCAN+rVV10's own forces, to 0.03 eV/Å unless a doubt says otherwise, by our optimiser, in which a learned potential only chooses the next point. Each energy is then a single point with a search for lower electronic states, magnetic ones included. The values in HSE06-D3(BJ), rev-vdW-DF2, RPBE and ωB97M-V are such single points on r²SCAN+rVV10's structures, and not those methods' own minima or saddles. RPBE has no dispersion term, so can put a state that dispersion binds, as it does a large adsorbed molecule, far too high.", "search": "Paths were searched with the potential PET-MAD (PET-MAD-S 1.6, learned from r²SCAN without spin), with D3(BJ) added. From 6 choices of reacting atoms it relaxed 214 poses with the bonds half made, tried to climb from 32 of them to saddles, and drove the bonds from 20 other starts, and found 20 paths, repeats included. The choices were of these sorts: at the grafted Co, with the molecule's hydrogen going straight to the C₅H₅; at the grafted Co, with the molecule's proton passed on by an OH bonded to one Si; at the grafted Co, with the molecule's proton passed on by an OH bonded to one Co and one Si. A second learned potential made 160 further searches for saddles and relaxed 200 poses of the adsorbed gas. The path that is given began as the second potential's proposal. 7 of the lowest paths were then tried in DFT. The record gives one that runs downhill from the gas if there is one, and otherwise the lowest, preferring those without side reactions. Each saddle has a negative curvature in DFT, and was followed down on both sides. A lower path, or another reaction altogether, may exist. Any barrier between the gas and the path's start wasn't searched for in DFT.", "zero_point_terms": "They are harmonic, from the vibrations of 15 atoms at and around the reacting bonds, with all the others held. Each is for r²SCAN+rVV10's own states, and needn't suit a method whose value is between others.", "warnings": "The optimiser's points go through the program's interface for dynamics, which can warn of a trajectory's energy whenever the search jumps to an unrelated structure. A real change of electronic state at a given structure shows against its single point, and is then listed as a doubt."}, "known_errors": ["This sort of step missed our check against measurements. Against 4 measured apparent activation energies, of silanes with silica's OH and of water with Al–CH₃, with zero-point terms added, r²SCAN+rVV10 was off by 0.27 eV on average (31% of their mean size), and too low in 2. On the same structures the error was 0.26 eV (30%) in HSE06-D3(BJ), 0.28 eV (33%) in rev-vdW-DF2, 0.48 eV (56%) in RPBE. Of 5 differences over 0.3 eV between those cases, r²SCAN+rVV10 had the right sign in 3, and was off by 0.45 eV (55%) on average. One reference was measured in supercritical CO₂, and one is our slope through two measured rates. No barrier of a metal precursor, or on a nitride, was checked. As a rough test of energies, one molecule's ligand exchanges in r²SCAN+rVV10 released this share of a whole cycle's measured heat, which includes the film's condensation: 72% for Al₂O₃.", "In 97 random steps of this kind, searched with one potential, a second search with twice the tries found a path more than 0.1 eV lower, or one with no barrier, in 16, where barriers averaged 0.9 eV. Three slower ones hadn't ended, and neither search can find a mechanism that wasn't among its routes.", "On our structures, mostly of non-metals, VASP's single points repeated 133 of r²SCAN+rVV10's barriers to 0.008 eV on average (1% of their mean size), and 159 reaction energies to 0.012 eV (1%). A finer k-mesh moved such values by under 0.01 eV on average (under 1%), and by 0.17 eV at most.", "Energies are electronic ones, extrapolated to no smearing, with no zero-point, thermal or entropy terms and no spin–orbit coupling. They hold for this slab and coverage, and the slab's size wasn't varied for this case."], "doubts": ["Some of these results are doubtful; see the notes after them."], "reacting_bonds": {"site_and_mechanism": "at the grafted Co, with the molecule's hydrogen going straight to the C₅H₅", "bonds_to_form": ["H125–C114", "Co112–O123"], "bonds_to_break": ["O123–H125"], "bonds_free_to_break_or_stay": ["Co112–C113", "Co112–C114", "Co112–C115", "Co112–C116", "Co112–C117"]}, "outcome": "Two saddles were found on the path. The path's largest rise is from the adsorbed complex to the products apart.", "values": [{"quantity": "barrier", "definition": "The energy of saddle 2 less that of the adsorbed complex. It's the path's largest rise from a minimum to a later saddle. The path itself starts 0.36 eV above the latter, and no barrier between those two was calculated.", "eV": {"r²SCAN+rVV10": 0.89, "HSE06-D3(BJ)": 0.63, "rev-vdW-DF2": 1.45, "RPBE": 1.15, "ωB97M-V": 0.81}, "agreement": "The slab's 4 methods with dispersion span 0.82 eV, or 92% of r²SCAN+rVV10's value.", "zero_point_term_to_add_eV": {"r²SCAN+rVV10": -0.19}}, {"quantity": "saddle's energy from the gas", "definition": "The energy of saddle 2 less that of the reactants apart. It's negative where the saddle lies below the gas's level.", "eV": {"r²SCAN+rVV10": -0.1, "HSE06-D3(BJ)": 0.13, "rev-vdW-DF2": 0.01, "RPBE": 0.54, "ωB97M-V": 0.24}, "agreement": "The slab's 4 methods with dispersion disagree on the sign, and span 0.34 eV. RPBE, without dispersion, has the opposite sign to r²SCAN+rVV10.", "zero_point_term_to_add_eV": {"r²SCAN+rVV10": -0.08}}, {"quantity": "reverse barrier", "definition": "The energy of saddle 2 less that of the path's end. It's the largest such rise on the way back from the path's end.", "eV": {"r²SCAN+rVV10": 0.64, "HSE06-D3(BJ)": 0.48, "rev-vdW-DF2": 0.73, "RPBE": 0.77, "ωB97M-V": 0.57}, "agreement": "The slab's 4 methods with dispersion span 0.25 eV, or 39% of r²SCAN+rVV10's value.", "zero_point_term_to_add_eV": {"r²SCAN+rVV10": -0.13}}, {"quantity": "largest rise", "definition": "Each method's own largest rise from one state to a later one, between the reactants and the products, among the states that it calculated. In r²SCAN+rVV10 it's from the adsorbed complex to the products apart.", "eV": {"r²SCAN+rVV10": 1.34, "HSE06-D3(BJ)": 0.98, "rev-vdW-DF2": 1.77, "RPBE": 1.15, "ωB97M-V": 1.02}, "agreement": "The slab's 4 methods with dispersion span 0.79 eV, or 59% of r²SCAN+rVV10's value.", "zero_point_term_to_add_eV": {"r²SCAN+rVV10": -0.12}}, {"quantity": "adsorption energy", "definition": "The energy of the adsorbed complex less that of the reactants apart. It's negative where the gas binds, before it reacts. Only places near the reacting sites were searched.", "eV": {"r²SCAN+rVV10": -1.0, "HSE06-D3(BJ)": -0.5, "rev-vdW-DF2": -1.45, "RPBE": -0.62, "ωB97M-V": -0.57}, "agreement": "The slab's 4 methods with dispersion agree on the sign, and span 0.95 eV, or 95% of r²SCAN+rVV10's value. RPBE, without dispersion, has the same sign as r²SCAN+rVV10.", "zero_point_term_to_add_eV": {"r²SCAN+rVV10": 0.11}}, {"quantity": "reaction energy", "definition": "The energy of the products apart less that of the reactants apart. It's negative where the step releases energy. The surface after was relaxed from this path's end, and may not be in its lowest form.", "eV": {"r²SCAN+rVV10": 0.34, "HSE06-D3(BJ)": 0.48, "rev-vdW-DF2": 0.32, "RPBE": 0.3, "ωB97M-V": 0.45}, "agreement": "The slab's 4 methods with dispersion agree on the sign, and span 0.16 eV, or 47% of r²SCAN+rVV10's value. RPBE, without dispersion, has the same sign as r²SCAN+rVV10.", "zero_point_term_to_add_eV": {"r²SCAN+rVV10": -0.01}}, {"quantity": "reaction energy before anything leaves", "definition": "The energy of the path's end less that of the reactants apart.", "eV": {"r²SCAN+rVV10": -0.74, "HSE06-D3(BJ)": -0.35, "rev-vdW-DF2": -0.72, "RPBE": -0.24, "ωB97M-V": -0.33}, "agreement": "The slab's 4 methods with dispersion agree on the sign, and span 0.41 eV, or 55% of r²SCAN+rVV10's value. RPBE, without dispersion, has the same sign as r²SCAN+rVV10.", "zero_point_term_to_add_eV": {"r²SCAN+rVV10": 0.04}}, {"quantity": "desorption energy of what leaves", "definition": "The energy of the products apart less that of the path's end. It includes the surface's relaxation afterwards, and no barrier to it was searched for.", "eV": {"r²SCAN+rVV10": 1.08, "HSE06-D3(BJ)": 0.83, "rev-vdW-DF2": 1.04, "RPBE": 0.54, "ωB97M-V": 0.78}, "agreement": "The slab's 4 methods with dispersion agree on the sign, and span 0.30 eV, or 28% of r²SCAN+rVV10's value. RPBE, without dispersion, has the same sign as r²SCAN+rVV10.", "zero_point_term_to_add_eV": {"r²SCAN+rVV10": -0.05}}], "rate_constants": {"about": "log₁₀ of rates in s⁻¹ over one saddle at one site, by harmonic transition-state theory. Each takes its method's energies, and r²SCAN+rVV10's quantum vibrations of the atoms that the zero-point terms cover, with those under 50 cm⁻¹ raised to that. The spread is that of the methods with dispersion. It isn't the whole error, since tunnelling, other paths, anharmonic motion and the other atoms' entropy are left out. None is given where a barrier is too low for the theory, or from a molecule that the method binds by under 3kT. They haven't been checked against measurements, and aren't rates of growth or etching.", "tables": [{"of": "From the gas over saddle 2. It's for a free site and an ideal gas at 1 Torr, and holds while adsorbed molecules mostly desorb again. None is given where they would mostly fill the site. The products lie above this saddle, so the whole step can be far slower.", "rates": [{"celsius": 100, "log10_per_second": {"r²SCAN+rVV10": 3.6, "HSE06-D3(BJ)": 0.4, "rev-vdW-DF2": null, "RPBE": -5.1, "ωB97M-V": -1.0}}, {"celsius": 200, "log10_per_second": {"r²SCAN+rVV10": 3.1, "HSE06-D3(BJ)": 0.6, "rev-vdW-DF2": null, "RPBE": -3.7, "ωB97M-V": -0.6}}, {"celsius": 300, "log10_per_second": {"r²SCAN+rVV10": 2.8, "HSE06-D3(BJ)": 0.7, "rev-vdW-DF2": 1.8, "RPBE": -2.9, "ωB97M-V": -0.2}, "spread_in_decades": 3.0}, {"celsius": 400, "log10_per_second": {"r²SCAN+rVV10": 2.6, "HSE06-D3(BJ)": 0.8, "rev-vdW-DF2": 1.8, "RPBE": -2.2, "ωB97M-V": 0.0}, "spread_in_decades": 2.6}]}, {"of": "From the adsorbed complex over saddle 2. The molecule can desorb instead, so this doesn't rank gases by how readily they react. The products lie above this saddle, so the whole step can be far slower.", "rates": [{"celsius": 100, "log10_per_second": {"r²SCAN+rVV10": 3.7, "HSE06-D3(BJ)": 7.3, "rev-vdW-DF2": -3.8, "RPBE": 0.2, "ωB97M-V": 4.9}, "spread_in_decades": 11.1}, {"celsius": 200, "log10_per_second": {"r²SCAN+rVV10": 5.8, "HSE06-D3(BJ)": 8.6, "rev-vdW-DF2": -0.1, "RPBE": 3.1, "ωB97M-V": 6.8}, "spread_in_decades": 8.7}, {"celsius": 300, "log10_per_second": {"r²SCAN+rVV10": 7.2, "HSE06-D3(BJ)": 9.5, "rev-vdW-DF2": 2.3, "RPBE": 5.0, "ωB97M-V": 8.0}, "spread_in_decades": 7.2}, {"celsius": 400, "log10_per_second": {"r²SCAN+rVV10": 8.2, "HSE06-D3(BJ)": 10.2, "rev-vdW-DF2": 4.0, "RPBE": 6.3, "ωB97M-V": 8.9}, "spread_in_decades": 6.2}]}, {"of": "Backwards from the path's end over saddle 2. The molecule can desorb instead, so this doesn't rank gases by how readily they react.", "rates": [{"celsius": 100, "log10_per_second": {"r²SCAN+rVV10": 5.7, "HSE06-D3(BJ)": 7.8, "rev-vdW-DF2": 4.5, "RPBE": 3.9, "ωB97M-V": 6.7}, "spread_in_decades": 3.3}, {"celsius": 200, "log10_per_second": {"r²SCAN+rVV10": 7.2, "HSE06-D3(BJ)": 8.9, "rev-vdW-DF2": 6.2, "RPBE": 5.8, "ωB97M-V": 8.0}, "spread_in_decades": 2.7}, {"celsius": 300, "log10_per_second": {"r²SCAN+rVV10": 8.2, "HSE06-D3(BJ)": 9.6, "rev-vdW-DF2": 7.4, "RPBE": 7.0, "ωB97M-V": 8.8}, "spread_in_decades": 2.2}, {"celsius": 400, "log10_per_second": {"r²SCAN+rVV10": 8.9, "HSE06-D3(BJ)": 10.1, "rev-vdW-DF2": 8.2, "RPBE": 7.9, "ωB97M-V": 9.4}, "spread_in_decades": 1.9}]}]}, "notes": ["A separate search over sites and conformers found no product of this equation alone that lies more than 0.05 eV below this path's.", "HSE06-D3(BJ)'s values are less sure, since the program warned of the surface before the step (dispersion reference change)."], "states": {"about": "All of these are r²SCAN+rVV10's, unless a key names another method. An atom's number is its place in the cell, and a bonded neighbour is any atom within about 1.3 times the sum of the covalent radii, which at a saddle can be a mere contact. Energies count from the surface before the step, with any arriving gas far away. An imaginary wavenumber is from DFT's curvature along a direction that the optimiser's model gave, so its size is a lower limit. Stiff vibrations are the harmonic ones above 1300 cm⁻¹, of the atoms around the reacting bonds alone. Atoms' moments are Hirshfeld's. A slab's gap and edges are those of the whole thin slab at its k-points, surface states and underside included, so they aren't the material's own. Where a molecule has no bound empty level, its LUMO is a state of its box. The dipole is the whole cell's, and is positive where its positive end is on top.", "in_order": [{"state": "the surface before the step", "is": "a minimum", "lengths_Å": {"Co112–C113": 2.17, "Co112–C114": 2.14, "Co112–C115": 2.2, "Co112–C116": 2.28, "Co112–C117": 2.25}, "bonded_neighbours_Å": {"Co112": "O98 1.88, O104 2.20, C114 2.14, C113 2.17, C115 2.20, C117 2.25, C116 2.28", "C113": "H118 1.08, C117 1.42, C114 1.43, Co112 2.17", "C114": "H119 1.08, C115 1.42, C113 1.43, Co112 2.14", "C115": "H120 1.08, C116 1.42, C114 1.42, Co112 2.20", "C116": "H121 1.08, C117 1.41, C115 1.42, Co112 2.28", "C117": "H122 1.08, C116 1.41, C113 1.42, Co112 2.25"}, "bader_charges_e": {"Co112": 1.15, "C113": -0.15, "C114": -0.15, "C115": -0.13, "C116": -0.1, "C117": -0.12}, "moments_muB": {"cell": 3.0, "Co112": 2.49, "C116": 0.11}, "gap_eV": {"r²SCAN+rVV10": 1.77, "HSE06-D3(BJ)": 3.63}, "band_edges_from_the_vacuum_eV": {"r²SCAN+rVV10": {"highest_filled": -5.08, "lowest_empty": -3.31}, "HSE06-D3(BJ)": {"highest_filled": -5.83, "lowest_empty": -2.2}}, "dipole_e_Å": 0.08}, {"state": "the arriving gas", "is": "a molecule of H₂O₂", "lengths_Å": {"O123–H125": 0.97}, "stiff_vibrations_per_cm": [1332, 1444, 3758, 3761], "bonded_neighbours_Å": {"O123": "H125 0.97, O124 1.45", "H125": "O123 0.97"}, "bader_charges_e": {"O123": -0.57, "H125": 0.57}, "homo_lumo_gap_eV": {"r²SCAN+rVV10": 5.92, "HSE06-D3(BJ)": 7.33}}, {"state": "the adsorbed complex", "is": "a minimum off the path, the lowest that was found with the gas whole, which may lie at another site", "energy_eV": -1.0, "lengths_Å": {"O123–H125": 0.99, "O123–Co112": 1.92, "H125–O104": 1.68}, "bonded_neighbours_Å": {"O104": "H108 0.96, Si81 1.64", "Co112": "O98 1.89, O123 1.92, C116 2.03, C114 2.05, C113 2.06, C115 2.08, C117 2.08", "O123": "H125 0.99, O124 1.46, Co112 1.92", "H125": "O123 0.99"}, "bader_charges_e": {"O104": -1.43, "Co112": 0.98, "O123": -0.67, "H125": 0.65, "sum over the atoms from the gas": 0.01}, "moments_muB": {"cell": 1.0, "Co112": 0.91}, "gap_eV": {"r²SCAN+rVV10": 1.93, "HSE06-D3(BJ)": 3.75}, "dipole_e_Å": 0.11, "other_bonds_since_the_reactants": "O104–Co112 parted"}, {"state": "the path's start", "is": "a minimum", "energy_eV": -0.64, "lengths_Å": {"H125–C114": 2.86, "Co112–O123": 2.05, "O123–H125": 0.97, "Co112–C113": 2.15, "Co112–C114": 2.17, "Co112–C115": 2.26, "Co112–C116": 2.31, "Co112–C117": 2.24}, "other_bonds_since_the_reactants": "O104–Co112 parted"}, {"state": "saddle 1", "is": "a saddle", "energy_eV": -0.33, "lengths_Å": {"H125–C114": 2.06, "Co112–O123": 2.12, "O123–H125": 0.99, "Co112–C113": 2.57, "Co112–C114": 2.8, "Co112–C115": 2.53, "Co112–C116": 2.13, "Co112–C117": 2.15}, "angles_deg": {"O123–H125–C114": 137, "Co112–C114–H125": 58, "H125–O123–Co112": 96, "C113–Co112–O123": 86, "C114–Co112–O123": 69, "C115–Co112–O123": 84, "C116–Co112–O123": 117, "C117–Co112–O123": 119}, "imaginary_wavenumber_per_cm": 102, "bonded_neighbours_Å": {"Co112": "O98 1.89, O123 2.12, O104 2.13, C116 2.13, C117 2.15", "C113": "H118 1.08, C114 1.41, C117 1.42", "C114": "H119 1.08, C113 1.41, C115 1.41", "C115": "H120 1.08, C114 1.41, C116 1.42", "C116": "H121 1.08, C115 1.42, C117 1.43, Co112 2.13", "C117": "H122 1.08, C113 1.42, C116 1.43, Co112 2.15", "O123": "H125 0.99, O124 1.47, Co112 2.12", "H125": "O123 0.99"}, "bader_charges_e": {"Co112": 1.24, "C113": -0.09, "C114": -0.13, "C115": -0.1, "C116": -0.15, "C117": -0.18, "O123": -0.68, "H125": 0.61}, "moments_muB": {"cell": 3.0, "Co112": 2.53}, "gap_eV": {"r²SCAN+rVV10": 2.0, "HSE06-D3(BJ)": 3.74}, "dipole_e_Å": 0.04}, {"state": "intermediate 1", "is": "a minimum", "energy_eV": -0.38, "lengths_Å": {"H125–C114": 1.86, "Co112–O123": 2.07, "O123–H125": 1.01, "Co112–C113": 2.82, "Co112–C114": 3.11, "Co112–C115": 2.73, "Co112–C116": 2.13, "Co112–C117": 2.2}}, {"state": "saddle 2", "is": "a saddle", "energy_eV": -0.1, "lengths_Å": {"H125–C114": 1.31, "Co112–O123": 1.98, "O123–H125": 1.34, "Co112–C113": 2.78, "Co112–C114": 2.99, "Co112–C115": 2.71, "Co112–C116": 2.21, "Co112–C117": 2.26}, "angles_deg": {"O123–H125–C114": 158, "Co112–C114–H125": 52, "H125–O123–Co112": 91, "C113–Co112–O123": 76, "C114–Co112–O123": 59, "C115–Co112–O123": 75, "C116–Co112–O123": 105, "C117–Co112–O123": 105}, "imaginary_wavenumber_per_cm": 824, "bonded_neighbours_Å": {"Co112": "O98 1.86, O123 1.98, O104 2.09, C116 2.21, C117 2.26", "C113": "H118 1.08, C117 1.39, C114 1.44", "C114": "H119 1.08, H125 1.31, C113 1.44, C115 1.45", "C115": "H120 1.08, C116 1.39, C114 1.45", "C116": "H121 1.08, C115 1.39, C117 1.45, Co112 2.21", "C117": "H122 1.08, C113 1.39, C116 1.45, Co112 2.26", "O123": "O124 1.46, Co112 1.98", "H125": "C114 1.31"}, "bader_charges_e": {"Co112": 1.3, "C113": -0.04, "C114": -0.17, "C115": -0.06, "C116": -0.15, "C117": -0.16, "O123": -0.63, "H125": 0.4}, "moments_muB": {"cell": 3.0, "Co112": 2.57, "O98": 0.11}, "gap_eV": {"r²SCAN+rVV10": 2.0, "HSE06-D3(BJ)": 4.04}, "dipole_e_Å": 0.2}, {"state": "the path's end", "is": "a minimum", "energy_eV": -0.74, "lengths_Å": {"H125–C114": 1.1, "Co112–O123": 1.85, "O123–H125": 3.12, "Co112–C113": 2.14, "Co112–C114": 2.99, "Co112–C115": 3.35, "Co112–C116": 2.98, "Co112–C117": 2.19}, "bonded_neighbours_Å": {"Co112": "O98 1.84, O123 1.85, O104 2.17, C113 2.14, C117 2.19", "C113": "H118 1.08, C117 1.39, C114 1.51, Co112 2.14", "C114": "H125 1.10, H119 1.10, C115 1.49, C113 1.51", "C115": "H120 1.08, C116 1.34, C114 1.49", "C116": "H121 1.08, C115 1.34, C117 1.46", "C117": "H122 1.08, C113 1.39, C116 1.46, Co112 2.19", "O123": "O124 1.46, Co112 1.85", "H125": "C114 1.10"}, "bader_charges_e": {"Co112": 1.3, "C113": -0.15, "C114": 0.02, "C115": -0.02, "C116": -0.02, "C117": -0.12, "O123": -0.6, "H125": 0.06}, "moments_muB": {"cell": 3.0, "Co112": 2.52, "O123": 0.2, "O98": 0.13}, "gap_eV": {"r²SCAN+rVV10": 2.19, "HSE06-D3(BJ)": 4.06}, "dipole_e_Å": 0.41}, {"state": "the surface after the step", "is": "a minimum", "lengths_Å": {"Co112–O123": 1.81}, "stiff_vibrations_per_cm": [1353, 3693], "bonded_neighbours_Å": {"Co112": "O123 1.81, O98 1.82, O104 2.13", "O123": "O124 1.47, Co112 1.81"}, "bader_charges_e": {"Co112": 1.29, "O123": -0.6}, "moments_muB": {"cell": 3.0, "Co112": 2.59, "O123": 0.17, "O98": 0.11}, "gap_eV": {"r²SCAN+rVV10": 2.18, "HSE06-D3(BJ)": 4.53}, "band_edges_from_the_vacuum_eV": {"r²SCAN+rVV10": {"highest_filled": -5.84, "lowest_empty": -3.66}, "HSE06-D3(BJ)": {"highest_filled": -7.07, "lowest_empty": -2.54}}, "dipole_e_Å": -0.23}, {"state": "the leaving gas", "is": "a molecule of C₅H₆", "lengths_Å": {"H125–C114": 1.1}, "bonded_neighbours_Å": {"C113": "H118 1.08, C117 1.35, C114 1.50", "C114": "H119 1.10, H125 1.10, C113 1.50, C115 1.50", "C115": "H120 1.08, C116 1.35, C114 1.50", "C116": "H121 1.08, C115 1.35, C117 1.46", "C117": "H122 1.08, C113 1.35, C116 1.46", "H125": "C114 1.10"}, "bader_charges_e": {"C113": -0.05, "C114": 0.02, "C115": -0.05, "C116": -0.04, "C117": -0.04, "H125": 0.03}, "homo_lumo_gap_eV": {"r²SCAN+rVV10": 4.15, "HSE06-D3(BJ)": 5.0}}]}, "structures": {"about": "Positions in Å of the reacting groups and the atoms that hold them, with the vacuum along +z. The slab is periodic in its plane, so two bonded atoms may be printed a cell apart. The minima and saddles are r²SCAN+rVV10's.", "the path's start": "O98 1.36 11.60 13.74; O104 4.69 11.45 14.16; Co112 2.22 11.08 15.36; C113 3.15 9.67 16.69; C114 2.11 10.35 17.39; C115 0.87 9.99 16.80; C116 1.14 9.08 15.75; C117 2.54 8.89 15.67; H118 4.21 9.71 16.91; H119 2.23 10.99 18.26; H120 -0.10 10.36 17.09; H121 0.41 8.66 15.08; H122 3.06 8.26 14.97; O123 2.80 12.93 16.03; O124 3.59 13.98 15.37; H125 3.15 12.98 16.93; H126 2.85 14.43 14.91", "saddle 1": "O98 1.45 11.38 13.84; O104 4.73 11.42 14.08; Co112 2.86 11.37 15.10; C113 4.06 11.14 17.37; C114 3.00 11.95 17.83; C115 1.78 11.38 17.39; C116 2.08 10.19 16.69; C117 3.51 10.04 16.66; H118 5.11 11.33 17.52; H119 3.11 12.83 18.45; H120 0.79 11.76 17.58; H121 1.36 9.48 16.31; H122 4.05 9.19 16.28; O123 2.99 13.47 15.41; O124 4.23 14.17 15.05; H125 3.06 13.42 16.39; H126 3.87 14.88 14.50", "saddle 2": "O98 1.42 11.29 13.87; O104 4.69 11.42 14.08; Co112 2.84 11.63 15.01; C113 4.02 11.74 17.53; C114 2.91 12.60 17.84; C115 1.72 11.86 17.47; C116 2.11 10.67 16.86; C117 3.55 10.60 16.89; H118 5.06 12.00 17.69; H119 2.93 13.35 18.62; H120 0.70 12.21 17.59; H121 1.44 9.90 16.49; H122 4.14 9.76 16.56; O123 2.93 13.57 15.43; O124 4.24 14.11 15.09; H125 2.96 13.31 16.74; H126 3.99 14.94 14.64", "the path's end": "O98 1.42 11.28 13.85; O104 4.70 11.46 14.13; Co112 2.75 11.77 15.02; C113 3.40 10.45 16.57; C114 4.28 11.22 17.52; C115 3.31 12.03 18.31; C116 2.06 11.77 17.92; C117 2.08 10.77 16.85; H118 3.73 9.58 16.02; H119 4.85 10.53 18.16; H120 3.61 12.76 19.05; H121 1.15 12.23 18.30; H122 1.21 10.26 16.46; O123 2.97 13.56 15.43; O124 4.22 14.12 14.93; H125 5.03 11.84 17.02; H126 3.91 14.89 14.43"}, "notes_on_the_results": {"doubts": ["As the surface before the step was relaxed, Co112–C113, Co112–C114 and Co112–C115 formed, so it may differ from its description.", "The path was built on another form of the surface, to which the potential relaxed it. In DFT that lies 0.20 eV above the prepared one, whose place it takes as the reference.", "The search met a form of the surface 0.20 eV below the one that it began from, and energies count from the lower. A state that doesn't share that form may be too high by about as much.", "Another proposed path, which might be lower, came to nothing in DFT. The path has a hump, at which no saddle was found.", "The total spin changes between the reactants apart and the adsorbed complex. The crossing between the spin states wasn't calculated, and may lie higher or slow the step."]}, "run_times": ["search for the lowest product with the learned potential PET-MAD and D3(BJ), 2 runs (126 to 133 atoms): 395 to 839 s each on 16 vCPUs (AMD EPYC, Intel Xeon).", "first guesses at the step's saddles with the learned potential PET-MAD and D3(BJ), 2 runs (126 to 133 atoms): 310 to 869 s each on 16 vCPUs (AMD EPYC, Intel Xeon).", "relaxations with a learned potential, and not DFT, 3 runs (115 to 126 atoms): 31 to 51 s each on one shared H100.", "checks of the proposed structures with the learned potential PET-MAD and D3(BJ), 3 runs (126 to 133 atoms): 76 to 665 s each on 8 vCPUs (AMD EPYC).", "r²SCAN+rVV10 relaxation in our DFT code, with the learned potential PET-MAD choosing the steps, 17 runs (112 to 126 atoms): 32 to 1,394 s each on 16 vCPUs (AMD EPYC, Intel Xeon).", "r²SCAN+rVV10 single point in our DFT code, with a search for lower electronic states, 22 runs (112 to 126 atoms): 43 to 1,205 s each on 16 vCPUs (AMD EPYC, Intel Xeon, Intel Xeon 6975P-C).", "r²SCAN+rVV10 relaxation of a molecule in our DFT code, with the learned potential PET-MAD choosing the steps (21 atoms): 61 s on 16 vCPUs (AMD EPYC).", "r²SCAN+rVV10 single point of a molecule in our DFT code, with a search for lower electronic states (21 atoms): 43 s on 16 vCPUs (Intel Xeon).", "search for the step's paths with the learned potential PET-MAD and D3(BJ) (126 atoms): 6,073 s on 16 vCPUs (Intel Xeon).", "searches for saddles and their ends with a learned potential, and not DFT, 3 runs (126 atoms): 21 to 582 s each on one shared H100.", "turning groups about their bonds, with no energies: 3 s on 4 vCPUs (AMD EPYC).", "r²SCAN+rVV10 relaxation of a molecule in our DFT code, with the learned potential PET-MAD choosing the steps, 3 runs (4 to 11 atoms): 18 to 34 s each on 8 vCPUs (AMD EPYC, Intel Xeon).", "r²SCAN+rVV10 single point of a molecule in our DFT code, with a search for lower electronic states, 3 runs (4 to 11 atoms): 17 to 64 s each on 8 vCPUs (AMD EPYC, Intel Xeon).", "r²SCAN+rVV10 search for saddles and their ends in our DFT code, with the learned potential PET-MAD choosing the steps, 3 runs (126 atoms): 3,801 to 20,421 s each on 16 vCPUs (Intel Xeon).", "rev-vdW-DF2 single point of a molecule in our DFT code, with a search for lower electronic states, 2 runs (4 to 11 atoms): 15 to 30 s each on 8 vCPUs (AMD EPYC, Intel Xeon).", "RPBE single point of a molecule in our DFT code, with a search for lower electronic states, 2 runs (4 to 11 atoms): 8 to 15 s each on 8 vCPUs (AMD EPYC, Intel Xeon).", "HSE06-D3(BJ) single point of a molecule in our DFT code, with a search for lower electronic states, 2 runs (4 to 11 atoms): 15 to 67 s each on 8 vCPUs (AMD EPYC, Intel Xeon).", "ωB97M-V single point of a molecule in our DFT code, with a search for lower electronic states, 2 runs (4 to 11 atoms): 37 to 102 s each on 8 vCPUs (AMD EPYC, Intel Xeon).", "rev-vdW-DF2 single point in our DFT code, with a search for lower electronic states (122 atoms): 96 s on 16 vCPUs (AMD EPYC).", "RPBE single point in our DFT code, with a search for lower electronic states (122 atoms): 106 s on 16 vCPUs (AMD EPYC 9755).", "HSE06-D3(BJ) single point in our DFT code, with a search for lower electronic states (122 atoms): 26 s on one H100.", "ωB97M-V single point in our DFT code, with a search for lower electronic states (122 atoms): 56 s on one H100.", "rev-vdW-DF2 single points on 5 structures in our DFT code, with a search for lower electronic states (126 atoms): 338 s on 16 vCPUs (AMD EPYC).", "RPBE single points on 5 structures in our DFT code, with a search for lower electronic states (126 atoms): 436 s on 16 vCPUs (AMD EPYC 9755).", "HSE06-D3(BJ) single points on 5 structures in our DFT code, with a search for lower electronic states (126 atoms): 170 s on one H100.", "ωB97M-V single points on 5 structures in our DFT code, with a search for lower electronic states (126 atoms): 269 s on one H100.", "r²SCAN+rVV10 force constants by finite differences in our DFT code, 6 runs (115 to 126 atoms): 782 to 3,205 s each on 16 vCPUs (AMD EPYC 9755, Intel Xeon).", "r²SCAN+rVV10 force constants by finite differences in our DFT code, 2 runs (4 to 11 atoms): 62 to 327 s each on 8 vCPUs (AMD EPYC, Intel Xeon)."]}